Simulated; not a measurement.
{"formula": "TlCuZrS3", "space_group": "Cmcm", "property": "relaxed structure and formation energy", "method": {"name": "r²SCAN", "program": "our DFT code", "known_error": "On compounds other than oxides and halides in our tests, it missed measured formation enthalpies by 0.06 eV per atom and volumes by 1.6% on average. Its competing phases and elements may have used one too. Put on one zero, their energies agreed within 0.13 meV per atom in nine of ten, but about one magnetic run in fifty ended in another state."}, "notes": ["A learned potential took the relaxation's first steps, and DFT finished it. No distortion of lower symmetry was looked for, except any that an order of spins or orbitals brings, so the crystal may be unstable against one.", "The values with spin–orbit coupling rest on a further run, with no atom moved. All the others leave it out. In our tests on six compounds, our DFT code and VASP differed by 0.01 eV per atom on average in the coupling's effect on the formation energy.", "The hull is built from a list of measured and predicted phases of these elements, in the same method. Most of those were relaxed by a learned potential and then loosely by DFT, which in a few left the potential's cell as it was.", "In our tests the cohesive energies of 22 transition metals missed by 0.4 eV per atom on average, and a compound carries its elements' errors in proportion.", "Without spin–orbit coupling, which lowers free atoms of Tl, Pb, Bi and Po, the cohesive energy is too high.", "A label such as S1 counts that element's sites, in the structure's order.", "Our list of phases has no other structure of this formula, so none was compared.", "r²SCAN puts Cu's and Ag's filled d levels too high, so such a compound's gap is typically 0.6 to 1.1 eV too narrow, and can close."], "structure": {"cell": {"a": 3.732, "b": 14.228, "c": 9.809}, "sites": [["Tl", "4c", 0, 0.2567, 0.25], ["Cu", "4c", 0, 0.5375, 0.25], ["Zr", "4a", 0, 0, 0], ["S", "4c", 0, 0.9394, 0.25], ["S", "8f", 0, 0.3787, 0.5519]], "relaxed_in": "r²SCAN", "before_relaxation": {"source": "a calculated one from the Materials Project", "space_group": "Cmcm", "cell": {"a": 3.741, "b": 14.397, "c": 9.826}, "sites": [["Tl", "4c", 0, 0.2545, 0.25], ["Cu", "4c", 0, 0.5357, 0.25], ["Zr", "4a", 0, 0, 0], ["S", "4c", 0, 0.9375, 0.25], ["S", "8f", 0, 0.3792, 0.5524]]}}, "values": {"formation_energy_eV_per_atom": -1.181, "energy_above_hull_meV_per_atom": 0, "cohesive_energy_eV_per_atom": 4.6, "band_gap_eV": 0.89, "gap_is_direct": false, "least_direct_gap_eV": 0.9, "density_g_per_cm3": 5.81, "volume_Å3_per_atom": 21.7, "magnetic_order": "none", "formation_energy_with_spin_orbit_eV_per_atom": -1.154, "band_gap_with_spin_orbit_eV": 0.88, "least_direct_gap_with_spin_orbit_eV": 0.9, "dimensions_of_bonding": 3, "is_polar": false, "nearest_neighbours_Å": {"Cu–S": 2.28, "Zr–S": 2.59, "Tl–S": 3.2}, "neighbours": {"Tl": "8 S (2 at 3.20, 4 at 3.31 and 2 at 3.43 Å), 2 Cu at 3.63 Å and 2 Tl at 3.73 Å", "Cu": "4 S (2 at 2.28 and 2 at 2.33 Å) and 4 Zr at 3.13 Å [CuS₄ tetrahedron, angles 106 to 117°]", "Zr": "6 S (4 at 2.59 and 2 at 2.60 Å), 4 Cu at 3.13 Å and 2 Zr at 3.73 Å [ZrS₆ octahedron]", "S1": "2 Cu at 2.33 Å (106° apart), 2 Zr at 2.60 Å and 2 Tl at 3.20 Å", "S2": "1 Cu at 2.28 Å, 2 Zr at 2.59 Å and 3 Tl (2 at 3.31 and 1 at 3.43 Å)"}, "shortest_distances_of_other_pairs_Å": {"Cu–Cu": 3.73}, "lowest_mixture_of_other_formulas": [{"formula": "Tl2Cu2Zr3S8", "space_group": "C2/m", "share_of_atoms": 0.833, "formation_energy_eV_per_atom": -1.311, "structure_is_from": "the Materials Project"}, {"formula": "TlCuS", "space_group": "Pnma", "share_of_atoms": 0.167, "formation_energy_eV_per_atom": -0.359, "structure_is_by_analogy": true}], "energy_above_that_mixture_meV_per_atom": -29}, "notes_on_the_results": {"notes": ["Through its 8 S, Tl shares faces with 2 Tl, edges with 4 Tl, 3 Cu and 6 Zr, and corners with 4 Cu and 4 Zr. Through its 4 S, Cu shares edges with 3 Tl and 4 Zr, and corners with 4 Tl and 2 Cu (Cu–S–Cu 106°). Through its 6 S, Zr shares edges with 6 Tl, 4 Cu and 2 Zr, and corners with 4 Tl and 2 Zr (Zr–S–Zr 141°).", "The formation energy is relative to hcp Tl, fcc Cu, ω-Zr (lower in r²SCAN than its usual form) and orthorhombic S₈.", "The relaxed crystal is itself among the listed phases, one from the Materials Project, and the Materials Project or the COD lists a sample in its space group.", "No moments survive from a start with parallel spins.", "The band gap is indirect, from the zone-boundary point k = (0, 1, 0) to Γ. The least direct gap lies at Γ. Here k is in the reciprocal axes of the conventional cell."]}, "run_times": {"relaxation_and_ground_state": ["Our DFT code, r²SCAN single point, 3 runs (12 atoms): from 13 s (81 k-points) to 22 s (192 k-points) on 4 vCPUs (AMD EPYC), summing to 49 s.", "Our DFT code, r²SCAN relaxation, 2 runs (12 atoms): 10 s (144 k-points, 2 steps) and 13 s (80 k-points, 6 steps) on 16 vCPUs (AMD EPYC).", "Our DFT code, r²SCAN single point with band energies (12 atoms, 120 k-points, bands at 118 k-points): 9 s on 16 vCPUs (AMD EPYC).", "Our DFT code, r²SCAN single point with band energies (12 atoms, 120 k-points, bands at 16 k-points): 11 s on 4 vCPUs (AMD EPYC).", "Our DFT code, r²SCAN+SOC single point with band energies (12 atoms, 81 k-points, bands at 11 k-points): 15 s on 16 vCPUs (AMD EPYC).", "Together these used 17 vCPU-minutes."]}}